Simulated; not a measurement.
{"formula": "Ac3Al2TiO9", "space_group": "C2/m", "property": "magnetic ground state among collinear orders", "method": {"name": "r²SCAN+U (U = 1.4 eV on Ti)", "program": "dft", "known_error": "On oxides and halides with a U in our tests, it told rightly whether a magnet has a net moment or is an antiferromagnet in 158 of 184, missed measured ordered moments by 0.3 μB on average, and gave an order to 10 of 11 that really have none."}, "notes": ["The moments are spins alone, and a site's is that within a sphere whose radius is about 0.4 of its atom's shortest bond.", "The values with spin–orbit coupling rest on a further run, with no atom moved and the spins started along c. All the others leave it out.", "A U can give moments to a compound with one d electron that really has none, as it does the metal SrVO₃, and VO₂, whose ions really pair.", "With a U, an order of the d orbitals can distort a crystal far more than it really does."], "caution": "Some of these results are doubtful; see the notes after them.", "values": {"magnetic_order": "antiferromagnetic", "kind_of_order_is_decided_in_this_method": true, "net_moment_μB_per_formula_unit": 0.0, "site_moments_μB": {"Ti": [0.68, -0.68]}, "with_spin_orbit": {"sizes_of_spin_moments_μB": {"Ti": 0.68}}, "without_it_on_the_same_k_points": {"sizes_of_spin_moments_μB": {"Ti": 0.68}}, "list_of_orders": [{"order": "the ground state's order (spins opposed in none of the Ti–Ti pairs at 5.48 Å, all at 5.54 Å and all at 6.82 Å)", "energy_meV_per_magnetic_atom": -1.8}, {"order": "spins opposed in none of the Ti–Ti pairs at 5.48 Å, all at 5.54 Å and none at 6.82 Å", "energy_meV_per_magnetic_atom": -1.7}, {"order": "spins opposed in all of the Ti–Ti pairs at 5.48 Å, half at 5.54 Å and none at 6.82 Å", "energy_meV_per_magnetic_atom": -0.9}, {"order": "spins opposed in all of the Ti–Ti pairs at 5.48 Å, half at 5.54 Å and all at 6.82 Å", "energy_meV_per_magnetic_atom": -0.9}, {"order": "parallel spins", "energy_meV_per_magnetic_atom": 0}]}, "structure": {"cell": {"a": 9.633, "b": 5.485, "c": 6.82, "beta": 90.22}, "sites": [["Al", "4i", 0.3326, 0, 0.1621], ["Ac", "2a", 0, 0, 0], ["Ac", "4i", 0.3343, 0, 0.6701], ["Ti", "2c", 0, 0, 0.5], ["O", "2b", 0, 0.5, 0], ["O", "4e", 0.25, 0.25, 0], ["O", "4i", 0.1735, 0, 0.325], ["O", "8j", 0.0857, 0.2553, 0.6761]], "relaxed_in": "r²SCAN+U (U = 1.4 eV on Ti)", "starting_structure": "a calculated one from the Alexandria database"}, "ground_state": {"method": "r²SCAN+U", "program": "dft", "energy_above_hull_meV_per_atom": 7}, "notes_on_the_results": {"notes": ["By their coarse meshes of k-points, the list's energies can be several meV off.", "The crystal's structure is within 0.1 Å of space group P-3m1.", "The crystal's relaxation began in space group P-3m1 with 15 atoms in the primitive cell, and didn't keep that symmetry.", "Spins are parallel out to 5.48 Å, and opposed in all of the Ti–Ti pairs at 5.54 Å and in all at 6.82 Å.", "This is the lowest state found from seven collinear starts. The list's distances and energies, per Ti, are from rougher runs with fewer k-points, on the structure relaxed from parallel spins. With the full k-points, and relaxed only where that promised a gain, this state lies 1.8 meV per Ti below parallel spins. Relaxing this order promised next to no gain, so its structure is the one to which the parallel start relaxed. The list leaves out further states, from −0.1 up.", "The electrons with a U may settle in several states, and this is the lowest that a search found in this cell. The orbitals with a U have less symmetry than the starting structure, and the atoms were free to follow. A run that starts from free atoms' orbitals, with high parallel spins, ends instead in a metal. That lies 22 meV per atom above the lowest state that a search of the orbitals finds, with both on a starting guess that a learned potential had relaxed and DFT hadn't."]}}